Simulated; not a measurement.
{"formula": "Tl3Bi2NpSe6", "space_group": "C2/m", "property": "band gap", "method": {"name": "HSE06, without phonons or spin–orbit coupling", "program": "dft", "known_error": "We have no test on such magnets, and in our tests on four magnetic dioxides of actinides HSE06 missed the measured gap by 0.3 eV on average."}, "notes": ["Whether the gap is direct is judged in the zone of the magnetic cell, which is twice as large as the crystal's primitive cell and folds its bands.", "Spin–orbit coupling, which is left out, may narrow or close this gap.", "In our tests on 266 insulators with bismuth, it took 0.45 eV off the gap in the median, and up to 1.7.", "HSE06 with spin–orbit coupling isn't set up here for magnets.", "The remaining notes are on the crystal's structure and ground state.", "A partly filled 5f shell has several states in r²SCAN, and a calculation can end in one that is up to 0.1 eV per atom above the lowest, with another gap and another ranking of the magnetic orders.", "The ground state's moments on neptunium are the spins alone, without the orbital moments that spin–orbit coupling brings. The real moments on neptunium, and their order, may be quite different, or they may vanish.", "r²SCAN puts the filled 5f levels of neptunium too high and the empty ones too low, so the real gap may be much wider than r²SCAN's.", "The ground state's band edges weren't searched for again with spin–orbit coupling, so its gap with that may be too wide. The ground state's two gaps alone don't show whether spin–orbit coupling has inverted the bands.", "r²SCAN+rVV10 can choose the wrong magnetic order, or give one to a crystal that really has none."], "caution": "The crystal's structure or ground state is in some doubt; see the notes after the results.", "structure": {"cell": {"a": 7.354, "b": 12.735, "c": 8.007, "beta": 107.86}, "sites": [["Tl", "2a", 0, 0, 0], ["Tl", "4g", 0, 0.334, 0], ["Bi", "4h", 0, 0.1664, 0.5], ["Np", "2d", 0, 0.5, 0.5], ["Se", "4i", 0.2394, 0, 0.7149], ["Se", "8j", 0.2385, 0.3338, 0.7167]], "relaxed_in": "r²SCAN+rVV10", "starting_structure": "a calculated one from the Alexandria database"}, "values": {"band_gap_eV": 1.06, "gap_type": "indirect", "least_direct_gap_eV": 1.21, "band_gap_with_spin_orbit_eV": null}, "ground_state": {"method": "r²SCAN+rVV10", "program": "dft", "energy_above_hull_meV_per_atom": 3, "band_gap_eV": 0.55, "band_gap_with_spin_orbit_eV": 0.16, "magnetic_order": "antiferromagnetic", "kind_of_order_is_decided_in_this_method": false}, "notes_on_the_results": {"notes": ["The remaining notes are on the crystal's structure and ground state.", "The magnetic order is undecided, since the orders that were compared may have ended in different structures or states."]}, "run_times": {"this_property": ["HSE06 single point with band energies, 2 runs (24 atoms, 12 k-points, bands at 7 k-points, spin-polarised): 33 min to 2.3 h each on 32 vCPUs (Intel Xeon).", "PBEsol+U single point, 2 runs (24 atoms, 4 k-points, spin-polarised): 34 s to 9.7 min each on 4 vCPUs (Intel Xeon).", "PBEsol+U search for the lowest filling of the orbitals (24 atoms, 4 k-points, spin-polarised, light settings): 14 min on 4 vCPUs (Intel Xeon).", "Together these used 94 vCPU-hours."]}}